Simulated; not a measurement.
{"formula": "Sr4SeS3", "space_group": "C2/m", "property": "point defect", "of": {"defect": "Cl on S's site", "site": ["S", "2d", 0, 0.5, 0.5]}, "method": {"name": "HSE06 supercell at one k-point, with the atoms held where r²SCAN+rVV10 left them after a search in PBEsol, and corrected for its size", "program": "VASP 6.6.1, with our DFT code for the band gap and the permittivities, and pydefect 0.10.1 for the correction"}, "notes": ["Charges from +1 to −1 were calculated, in a supercell of 48 atoms whose images lie 11.4 Å apart. There, at one mean-value k-point, away from Γ, VASP relaxed eleven defect structures with PBEsol, and then, with r²SCAN+rVV10, the best at each charge that the defect held. A relaxation stops, often at its first step in the second functional, once it is predicted to gain under 4 meV more in the first or 8 meV in the second, and that gain is counted. One that runs out of steps may have up to 50 meV left. The size correction (after Kumagai and Oba) uses a static permittivity of 10.3. Of two sites it is on the one that is lowest at a charge of +1, by 0.06 eV in PBEsol. Its other charges were started only there, and on another site its levels may differ.", "Only the nearest neighbours are listed, so longer bonds may be left out.", "The remaining notes are on the crystal's structure and ground state.", "The gap in r²SCAN+rVV10 is typically 20 to 30% too narrow, by our tests."], "caution": "Some of these results are doubtful; see the notes after them.", "values": {"host_band_gap_eV": 3.27, "stable_charges": [1, 0], "transition_levels": [{"charges": "+1/0", "above_valence_band_eV": 3.22, "below_conduction_band_eV": 0.05, "kind": "shallow donor"}]}, "structure": {"cell": {"a": 14.241, "b": 4.293, "c": 7.44, "beta": 100.04}, "sites": [["Sr", "4i", 0.1255, 0, 0.3804], ["Sr", "4i", 0.3714, 0, 0.129], ["Se", "2a", 0, 0, 0], ["S", "2d", 0, 0.5, 0.5], ["S", "4i", 0.2514, 0, 0.7491]], "relaxed_in": "r²SCAN+rVV10", "starting_structure": "a calculated one from the Materials Project"}, "ground_state": {"method": "r²SCAN+rVV10", "program": "our DFT code", "energy_above_hull_meV_per_atom": 5, "magnetic_order": "none"}, "notes_on_the_results": {"notes": ["VASP then ran HSE06 on two of the defect's structures and on the perfect cell, with the atoms held. Those are the states that were stable in r²SCAN or might become so, and the hybrid hasn't tested any other charge. The valence-band top is the perfect cell's highest level, moved by r²SCAN's step from its k-point to the true top, and the gap of 3.3 eV is HSE06's by our DFT code.", "As the Fermi level rises through the gap, the defect's charge goes from +1 to 0. (+1/0) is shallow: no deeper state of its electron was found, and a hydrogen-like model with a calculated band mass of 0.41 free-electron masses binds it by roughly 0.052 eV. No negative state was found to be stable in the gap.", "Counting from the valence-band top, the study from r²SCAN+rVV10's energies, in the same gap, has (+1/0) shallow, about 0.052 eV from the conduction-band bottom by a hydrogen-like model.", "At a charge of +1, it has 6 Sr at 3.14 to 3.17 Å, where S had 6 Sr at 3.03 Å.", "In HSE06 some of the charge is in a band at a charge of 0, so that state is left out.", "At a charge of −1 the extra electrons spread widely from each of the search's usual starting structures that settled in PBEsol, whose conduction band lies too low. So four distorted starting structures were relaxed again at a k-point where that band lies 0.33 eV higher. None gave a settled structure with those electrons localised in the gap. A DX centre isn't ruled out.", "These further numbers aren't settled. A state at a charge of 0 isn't counted, since some of the charge is in a band. If it is counted, then by HSE06's own states, at +1 and 0, (+1/0) lies 0.17 eV inside the conduction band. The energy of so spread an electron depends on the cell. At its one k-point, the perfect crystal's lowest empty level lies 0.44 eV above the conduction-band bottom, and the electron gains up to 0.10 eV by exchange with itself.", "A shallow level's depth isn't the hybrid's own, since the model takes its mass and permittivity from the study in r²SCAN. HSE06 often makes so wide a gap too narrow, by a few tenths of an eV or, in the widest, by over 2 eV, so levels may lie further from one edge or both than is given, and one just inside the true gap may be missed."], "on_the_method": {"known_error": "Twenty donors' levels were 0.13 eV from measured ones on average, but the eight deeper than 0.1 eV were 0.3 off and the worst 1.2."}}, "run_times": {"this_property": ["Our DFT code, r²SCAN single point, 2 runs (8 atoms): 8 s (48 k-points) and 12 s (200 k-points) on 4 vCPUs (AMD EPYC).", "Our DFT code, r²SCAN single point with band energies, 3 runs (8 atoms, 48 k-points): from 8 s (bands at 15 k-points) to 19 s (bands at 97 k-points) on 4 vCPUs (AMD EPYC), summing to 37 s.", "Our DFT code, HSE06 single point (8 atoms, 48 k-points): 23 s on 16 vCPUs (AMD EPYC).", "Our DFT code, r²SCAN single point with band energies (8 atoms, 80 k-points, bands at 4 k-points): 8 s on 4 vCPUs (AMD EPYC 9R45).", "Our DFT code, r²SCAN DFPT Γ-point phonons, permittivity and Born charges with their ground state (8 atoms, 48 k-points, further k-points of its own for the field's response): 2.2 min on 4 vCPUs (Intel Xeon Platinum 8488C).", "pydefect, finite-size charge corrections, 11 runs: 1 to 2 s each on 4 vCPUs, summing to 20 s.", "Its runs, timed or not, include those on the perfect crystal, and the semilocal search for the defect's structures."]}}